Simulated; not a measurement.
{"formula": "PdS2", "space_group": "Pbca", "property": "relaxed structure and ground state", "method": {"name": "PBEsol", "program": "dft", "in_general": "The crystal is relaxed with density functional theory in a plane-wave PAW code, using PBEsol, a GGA functional, with spin. DFT starts from a learned potential's guess (PET-MAD or PET-OMat) where that lies near the starting structure, and from the starting structure too where the guess goes far. A few collinear magnetic orders are tried wherever a moment survives, and the relaxation keeps the starting symmetry unless such an order lowers it. All this is at 0 K, for perfectly ordered crystals, without zero-point energy, spin–orbit coupling, a Hubbard U or long-range dispersion forces."}, "structure": {"cell": {"a": 5.449, "b": 5.529, "c": 7.513}, "sites": [["Pd", "4a", 0, 0, 0], ["S", "8c", 0.1063, 0.1117, 0.4176]], "relaxed_in": "PBEsol", "starting_structure": "a measured one from the Crystallography Open Database", "before_relaxation": {"space_group": "Pbca", "cell": {"a": 5.46, "b": 5.541, "c": 7.531}, "sites": [["Pd", "4a", 0, 0, 0], ["S", "8c", 0.107, 0.112, 0.425]]}}, "values": {"volume_Å3_per_atom": 18.87, "density_g_per_cm3": 5.0, "formation_energy_eV_per_atom": -0.335, "band_gap_eV": 0.0, "magnetic_order": "none"}, "measured": ["Measured at an unlisted temperature: a = 5.460 Å, b = 5.541 Å and c = 7.531 Å (Grønvold and Røst, Acta Crystallographica 10, 329, 1957; COD 2310589). The relaxed volume is 0.7% smaller. In the measured cell, the relaxed fractional coordinates put every atom within 0.06 Å of its measured place."], "notes_on_the_results": {"notes": ["Relaxed PdS₂: space group Pbca, 12 atoms in the primitive cell, 18.87 Å³ per atom, 5.00 g/cm³", "Neighbours: Pd has 6 S (2 at 2.31, 2 at 2.32 and 2 at 3.25 Å) [PdS₄ square, angles 87 to 93°; 4 more S at 3.42 to 3.49 Å]. S has 1 S at 2.10 Å and 3 Pd (1 at 2.31, 1 at 2.32 and 1 at 3.25 Å). The shortest Pd–Pd distance is 3.88 Å.", "The strongest bonds, judged by their lengths, form layers, and the shortest contact between those is Pd–S at 3.25 Å.", "Formation energy: −0.335 eV per atom, from fcc Pd (space group Fm-3m) and orthorhombic S₈ (space group Fddd).", "Magnetism: no moments. No lower state came from starting with parallel spins.", "Band gap (PBEsol): none, or under 0.05 eV, as the valence and conduction bands touch or nearly do. The density of states at the Fermi level, averaged over about 0.1 eV, is 0.04 per eV per atom."]}, "run_times": {"this_calculation": ["PBEsol single point, 5 runs (12 atoms): from 5 s (150 k-points, light settings) to 18 s (150 k-points, spin-polarised, light settings) on 4 vCPUs, summing to 54 s.", "PBEsol relaxation (12 atoms, 72 k-points, 11 steps): 51 s on 4 vCPUs (AMD EPYC).", "PBEsol relaxation (12 atoms, 392 k-points, 2 steps): 5 s on 16 vCPUs (AMD EPYC).", "PBEsol single point with band energies, 2 runs (12 atoms, 200 k-points): 5 s (bands at 173 k-points) and 16 s (bands at 571 k-points) on 16 vCPUs (AMD EPYC).", "PBEsol single point with band energies (12 atoms, 200 k-points, bands at 14 k-points): 9 s on 4 vCPUs (AMD EPYC).", "Together these used 15 vCPU-minutes."]}}